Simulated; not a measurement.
{"formula": "LaAlO3", "space_group": "Cmcm", "property": "point defect", "of": {"defect": "Sm on La's site", "site": ["La", "8e", 0.3292, 0, 0]}, "method": {"name": "HSE06 supercell at one k-point, with the atoms held where r²SCAN left them after a search in PBEsol, and corrected for its size, with the 4f electrons of Sm held in the core, as many as Sm³⁺ has", "program": "VASP 6.6.1, with our DFT code for the band gap and the permittivities, and pydefect 0.10.1 for the correction", "known_error": "This sort of defect wasn't checked systematically, but donors' levels deeper than 0.1 eV were 0.3 eV from measured ones on average, and anion vacancies' 0.5 eV; any level at which the 4f shell of Sm gains or loses an electron is missing, and so is any charge that needs one; it binds localised holes less deeply than our study in r²SCAN, by up to 2 eV in the widest gaps."}, "notes": ["An electron that might trap itself beside it wasn't sought.", "The remaining notes are on the crystal's structure and ground state.", "The gap in r²SCAN is typically 20 to 30% too narrow, by our tests."], "caution": "Some of these results are doubtful; see the notes after them.", "values": {"stable_charges": null, "transition_levels": null}, "structure": {"cell": {"a": 12.304, "b": 7.095, "c": 10.177}, "sites": [["La", "4a", 0, 0, 0], ["La", "8e", 0.3292, 0, 0], ["Al", "4c", 0, 0.406, 0.25], ["Al", "8g", 0.1289, 0.7944, 0.25], ["O", "4c", 0, 0.9042, 0.25], ["O", "8f", 0, 0.3118, 0.0911], ["O", "8g", 0.1191, 0.5458, 0.25], ["O", "16h", 0.1773, 0.1565, 0.5936]], "relaxed_in": "r²SCAN", "starting_structure": "a calculated one from the Alexandria database"}, "ground_state": {"method": "r²SCAN", "program": "our DFT code", "energy_above_hull_meV_per_atom": 50, "magnetic_order": "none"}, "notes_on_the_results": {"notes": ["Charges from +2 to −2 were calculated, in a supercell of 90 atoms whose images lie 10.2 Å apart. There, at one mean-value k-point, away from Γ, VASP relaxed 17 defect structures with PBEsol, and then, with r²SCAN, the best at each charge that the defect held. A relaxation stops, often at its first step in the second functional, once it is predicted to gain under 4 meV more in the first or 8 meV in the second, and that gain is counted. One that runs out of steps may have up to 50 meV left. The size correction (after Kumagai and Oba) uses a static permittivity of 10.8 to 15.0 by axis. Of two sites it is on the one that is lowest at a charge of 0, by 0.02 eV in PBEsol. Its other charges were started only there, and on another site its levels may differ.", "VASP then ran HSE06 on two of the defect's structures and on the perfect cell, with the atoms held. Those are the states that were stable in r²SCAN or might become so, and the hybrid hasn't tested any other charge. The valence-band top is the perfect cell's highest level, moved by r²SCAN's step from its k-point to the true top, and the gap of 6.1 eV is HSE06's by our DFT code.", "Its levels in HSE06 aren't settled, since the study in r²SCAN, with self-interaction taken out, traps a hole on it, and the hybrid binds it less than that study does, and by under 0.6 eV if at all, on a structure from that study.", "Counting from the valence-band top, the study from r²SCAN's energies, in the same gap, has (+1/0) at 0.89 eV. That study's energy at a charge of +1 isn't plain r²SCAN's, whose self-interaction tends to spread a carrier. The trapped hole's energy is taken from its orbital, as calculated in the same structure without that carrier.", "These further numbers aren't settled. By HSE06's own states, at +1 and 0, (+1/0) lies 0.31 eV above the valence-band top.", "The remaining notes are on the crystal's structure and ground state.", "The crystal lies 50 meV per atom above another structure of this formula, a measured one (COD 1521190) in space group R-3c."]}, "run_times": {"this_property": ["Our DFT code, r²SCAN single point (30 atoms, 24 k-points): 14 s on 4 vCPUs (AMD EPYC).", "Our DFT code, HSE06 single point with band energies (30 atoms, 18 k-points, bands at 1 k-point): 3.4 min on 16 vCPUs (AMD EPYC).", "Our DFT code, r²SCAN single point with band energies (30 atoms, 48 k-points, bands at 4 k-points): 19 s on 4 vCPUs (AMD EPYC).", "Our DFT code, r²SCAN DFPT Γ-point phonons, permittivity and Born charges with their ground state (30 atoms, 24 k-points, further k-points of its own for the field's response): 66 s on 16 vCPUs (AMD EPYC).", "pydefect, finite-size charge corrections, 23 runs: 2 to 7 s each on 4 vCPUs, summing to 70 s.", "Its runs, timed or not, include those on the perfect crystal, and the semilocal search for the defect's structures."]}}